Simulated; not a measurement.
{"formula": "Sc2MnFeGe2", "space_group": "Ibam", "property": "electric field gradients and quadrupole couplings", "method": {"name": "r²SCAN", "program": "dft", "known_error": "In our tests on 74 crystals, none a known magnet or with a U, 83 quadrupole couplings lay typically 10% from the measured ones, but small ones can be far off, and in four salts with nearly degenerate d orbitals Fe's Mössbauer splittings were mostly 1.6 to 3 times too large."}, "notes": ["The gradients are for atoms at rest. Vzz is the tensor's principal value of largest size. A coupling is the size of eQVzz/h, for the isotope's tabulated quadrupole moment Q (Stone, IAEA, INDC(NDS)-0833, 2021).", "The gradients are those of the magnetic state, whose order, uneven filling of the orbitals or slight distortion can give a site a gradient or an asymmetry that the structure's symmetry forbids. Where it makes a site's atoms differ, the largest is given. An NQR line leaves out the hyperfine field of that order, which would split it.", "The remaining notes are on the crystal's structure and ground state.", "r²SCAN puts the magnetic metals Cr, Fe and Co too low in energy beside many of their compounds, so one that has been made can seem unstable, most of all where that element is among its competing phases.", "r²SCAN can give a metal moments that are too large, or that the real one lacks, and can choose the wrong order."], "caution": "Some of these results are doubtful; see the notes after them.", "structure": {"cell": {"a": 5.42, "b": 13.832, "c": 5.453}, "sites": [["Sc", "8j", 0.2463, 0.3317, 0], ["Mn", "4a", 0, 0, 0.25], ["Fe", "4b", 0.5, 0, 0.25], ["Ge", "8j", 0.2486, 0.6264, 0]], "relaxed_in": "r²SCAN", "starting_structure": "a calculated one from the Alexandria database"}, "values": {"sites": {"Sc": {"Vzz_1e21_V_per_m2": -0.57, "asymmetry": 0.9, "Vzz_axis": "towards a neighbouring Ge", "isotope": "45Sc", "quadrupole_coupling_size_MHz": 3.02, "highest_NQR_line_MHz": 0.591}, "Mn": {"Vzz_1e21_V_per_m2": -1.92, "asymmetry": 0.7, "isotope": "55Mn", "quadrupole_coupling_size_MHz": 15.3, "highest_NQR_line_MHz": 4.25}, "Fe": {"Vzz_1e21_V_per_m2": -3.48, "asymmetry": 0.37}, "Ge": {"Vzz_1e21_V_per_m2": 2.02, "asymmetry": 0.28, "isotope": "73Ge", "quadrupole_coupling_size_MHz": 9.59, "highest_NQR_line_MHz": 1.59}}}, "ground_state": {"method": "r²SCAN", "program": "dft", "energy_above_hull_meV_per_atom": 13, "magnetic_order": "antiferromagnetic"}, "notes_on_the_results": {"notes": ["At Mn, Fe and Ge, a coarser mesh of k-points may change the gradient by up to a quarter, or by 0.04 × 10²¹ V/m² where it is small.", "Where the asymmetry is near 1, Vzz's sign and axis say little."]}, "run_times": {"this_property": ["r²SCAN single point with electric field gradients, 2 runs (24 atoms, spin-polarised): 62 s (240 k-points) and 78 s (432 k-points) on 16 vCPUs (AMD EPYC)."]}}